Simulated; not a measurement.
{"formula": "Ca2Ru2O7", "space_group": "Fd-3m", "property": "altermagnetism and spin splitting", "method": {"name": "r²SCAN", "program": "dft", "known_error": "Its classing of a given order agreed with a second analysis for all 137 antiferromagnets in our tests, so it is as sure as the calculated order and structure."}, "notes": ["These values belong to the calculated collinear order, which may well not be the real one, and another order would have others.", "The remaining notes are on the crystal's structure and ground state.", "A real form can lie above another if it is made at high pressure or temperature. DFT can also misrank two forms, as r²SCAN puts rutile above anatase, and hcp Co above bcc.", "r²SCAN can choose the wrong magnetic order, or give one to a crystal that really has none."], "caution": "The crystal's structure or ground state is in some doubt; see the notes after the results.", "values": {"is_altermagnet": false, "largest_spin_moment_within_a_sphere_μB": 1.37, "best_other_order_less_best_altermagnet_meV_per_magnetic_atom": -7.5}, "structure": {"origin_choice": 2, "cell": {"a": 10.196}, "sites": [["Ca", "16c", 0, 0, 0], ["Ru", "16d", 0.5, 0.5, 0.5], ["O", "8a", 0.125, 0.125, 0.125], ["O", "48f", 0.4311, 0.125, 0.125]], "relaxed_in": "r²SCAN", "starting_structure": "a calculated one from the Materials Project"}, "ground_state": {"method": "r²SCAN", "program": "dft", "energy_above_hull_meV_per_atom": 9, "magnetic_order": "antiferromagnetic"}, "notes_on_the_results": {"notes": ["In the calculated order, spins are opposed in 2/3 of the Ru–Ru pairs at 3.60 Å. The real crystal's pattern can be another.", "It isn't an altermagnet, since a translation takes one spin's atoms to the other's, which makes the two spins' bands the same at every k-point. Of the orders that were searched, the best altermagnet lies 7.5 meV per Ru higher. That compares the best order of each sort on the structure and k-points of the search's rougher runs, and so leaves out what each gains by relaxing.", "The remaining notes are on the crystal's structure and ground state.", "The crystal lies 9 meV per atom above another structure of this formula, one built by analogy with a form of Ca₂Os₂O₇, in space group Ima2.", "In its magnetic order, a distortion shifts atoms by up to 0.05 Å, which is averaged out in the structure that is given.", "Without a U, the gap in r²SCAN of a compound with moments on an open d shell can be several times too narrow.", "The ground state leaves out spin–orbit coupling, which is strong on Ru, and can change or remove the moments, and with them the order and any gap."]}}